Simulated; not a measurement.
{"formula": "Ni3PdSe6", "space_group": "R3", "property": "relaxed structure and formation energy", "method": {"name": "r²SCAN", "program": "dft", "known_error": "On magnetic metals in our tests, it missed measured formation enthalpies by 0.08 eV per atom and volumes by 2% on average. Its competing phases and elements may have used any of our builds. Put on one zero, their energies agreed within 0.13 meV per atom in nine of ten, but about one magnetic run in fifty ended in another state."}, "notes": ["A learned potential took the relaxation's first steps, and DFT finished it. No distortion of lower symmetry was looked for, except any that an order of spins or orbitals brings, so the crystal may be unstable against one.", "The hull is built from a list of measured and predicted phases of these elements, in the same method. Most of those were relaxed by a learned potential and then loosely by DFT, which in a few left the potential's cell as it was.", "In our tests the cohesive energies of 22 transition metals missed by 0.4 eV per atom on average, and a compound carries its elements' errors in proportion.", "The states at the Fermi level are averaged over about 0.1 eV.", "A label such as Ni1 counts that element's sites, in the structure's order.", "The formation energy is relative to ferromagnetic fcc Ni, fcc Pd (ferromagnetic in r²SCAN, unlike the real metal; the moments lower that metal by about 10 meV per Pd atom) and trigonal Se.", "Our list of phases has no other structure of this formula, so none was compared.", "Without a U, r²SCAN can turn an insulating sulfide or selenide with moments into a metal, as r²SCAN did GaV₄S₈ in our tests, though most such metals had no gap in HSE06 either."], "caution": "Some of these results are doubtful; see the notes after them.", "values": {"formation_energy_eV_per_atom": -0.296, "energy_above_hull_meV_per_atom": 60, "cohesive_energy_eV_per_atom": 3.62, "band_gap_eV": 0.0, "states_at_fermi_level_per_eV_per_atom": 0.45, "unenhanced_sommerfeld_coefficient_mJ_per_K2_per_mol_of_atoms": 1.07, "density_g_per_cm3": 6.91, "volume_Å3_per_atom": 18.16, "magnetic_order": "antiferromagnetic", "kind_of_order_is_decided_in_this_method": true, "net_moment_μB_per_formula_unit": 0.0, "dimensions_of_bonding": 3, "is_polar": true, "nearest_neighbours_Å": {"Ni–Se": 2.41, "Pd–Se": 2.52}, "neighbours": {"Ni1": "6 Se (3 at 2.42 and 3 at 2.47 Å) [NiSe₆ octahedron, angles 81 to 99°]", "Ni2": "6 Se (3 at 2.41 and 3 at 2.43 Å) [NiSe₆ octahedron, angles 83 to 101°]", "Ni3": "6 Se (3 at 2.41 and 3 at 2.45 Å) [NiSe₆ octahedron, angles 84 to 99°]", "Pd": "6 Se (3 at 2.52 and 3 at 2.55 Å) [PdSe₆ octahedron, angles 82 to 101°]", "Se1": "3 Ni (1 at 2.41, 1 at 2.42 and 1 at 2.45 Å) and 1 Pd at 2.55 Å", "Se2": "3 Ni (1 at 2.41, 1 at 2.43 and 1 at 2.47 Å) and 1 Pd at 2.52 Å"}, "shortest_distances_of_other_pairs_Å": {"Ni–Pd": 3.16, "Ni–Ni": 3.18}, "lowest_mixture_of_other_formulas": [{"formula": "Ni3Se4", "space_group": "Fd-3m", "share_of_atoms": 0.7, "formation_energy_eV_per_atom": -0.368, "structure_is_from": "the Materials Project"}, {"formula": "PdSe2", "space_group": "Pbca", "share_of_atoms": 0.3, "formation_energy_eV_per_atom": -0.325, "structure_is_from": "the Materials Project"}], "energy_above_that_mixture_meV_per_atom": 60}, "structure": {"cell": {"a": 6.21, "c": 16.319}, "sites": [["Ni", "3a", 0, 0, 0], ["Ni", "3a", 0, 0, 0.1951], ["Ni", "3a", 0, 0, 0.5029], ["Pd", "3a", 0, 0, 0.6963], ["Se", "9b", 0.0036, 0.6899, 0.595], ["Se", "9b", 0.0143, 0.3068, 0.0996]], "relaxed_in": "r²SCAN", "before_relaxation": {"source": "a calculated one from the Alexandria database", "space_group": "R3", "cell": {"a": 6.278, "c": 16.176}, "sites": [["Ni", "3a", 0, 0, 0], ["Ni", "3a", 0, 0, 0.197], ["Ni", "3a", 0, 0, 0.5029], ["Pd", "3a", 0, 0, 0.6982], ["Se", "9b", 0.0046, 0.6883, 0.5956], ["Se", "9b", 0.0154, 0.3054, 0.1006]]}}, "notes_on_the_results": {"notes": ["Through its 6 Se, Ni1 shares a face with 1 Ni, edges with 3 Pd, and corners with 9 Ni (Ni–Se–Ni 122 to 136°). Through its 6 Se, Ni2 shares a face with 1 Ni, edges with 3 Ni, and corners with 3 Ni (Ni–Se–Ni 122°) and 6 Pd. Through its 6 Se, Ni3 shares a face with 1 Pd, edges with 3 Ni, and corners with 6 Ni (Ni–Se–Ni 133 to 136°) and 3 Pd. Through its 6 Se, Pd shares a face with 1 Ni, edges with 3 Ni, and corners with 9 Ni.", "DFT often gives a metal weak moments that the real one lacks, so this one's may not be real.", "In its magnetic order, a distortion strains the crystal by up to 0.3%, which is averaged out in the structure that is given."]}, "run_times": {"relaxation_and_ground_state": ["The learned potential PET-OMat, first guess at the structure, which DFT may not use (10 atoms): 8 s on 4 vCPUs (AMD EPYC).", "r²SCAN single point, 6 runs (10 atoms): from 17 s (6×6×6 k-mesh, light settings) to 87 s (6×6×6 k-mesh, spin-polarised, light settings) on 4 vCPUs (Intel Xeon), summing to 5.1 min.", "r²SCAN single point, 14 runs: from 7 s (10 atoms, 8×8×8 k-mesh) to 8.4 min (20 atoms, 108 k-points, spin-polarised, light settings) on 16 vCPUs, summing to 25 min.", "r²SCAN relaxation, 4 runs: from 18 s (10 atoms, 6×6×6 k-mesh, 6 steps) to 3.2 min (20 atoms, 108 k-points, spin-polarised, 5 steps) on 16 vCPUs, summing to 4.7 min.", "r²SCAN single point (10 atoms, 4×4×4 k-mesh, spin-polarised): 5.6 min on 4 vCPUs (Intel Xeon).", "r²SCAN single point with band energies (20 atoms, 256 k-points, bands at 292 k-points, spin-polarised): 3.1 min on 16 vCPUs (AMD EPYC).", "Together these used 9.4 vCPU-hours."]}}